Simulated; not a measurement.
{"formula": "CuB2O4", "space_group": "I-42d", "property": "relaxed structure and ground state", "method": {"name": "RPBE", "program": "dft", "in_general": "The crystal is relaxed with density functional theory in a plane-wave PAW code, using RPBE, a GGA functional, with spin. DFT starts from a learned potential's guess (PET-MAD or PET-OMat) where that lies near the starting structure, and from the starting structure too where the guess goes far. A few collinear magnetic orders are tried wherever a moment survives, and the relaxation keeps the starting symmetry unless such an order lowers it. All this is at 0 K, for perfectly ordered crystals, without zero-point energy, spin–orbit coupling, a Hubbard U or long-range dispersion forces."}, "structure": {"cell": {"a": 11.693, "c": 5.749}, "sites": [["Cu", "4a", 0, 0, 0], ["Cu", "8d", 0.4184, 0.25, 0.125], ["B", "8d", 1.0005, 0.25, 0.125], ["B", "16e", 0.1476, 0.6855, 0.4471], ["O", "8d", 0.2523, 0.25, 0.125], ["O", "8d", 0.5849, 0.25, 0.125], ["O", "16e", 0.069, 0.6606, 0.2468], ["O", "16e", 0.0742, 0.1867, 0.2947]], "relaxed_in": "RPBE", "starting_structure": "a measured one from the Crystallography Open Database", "before_relaxation": {"space_group": "I-42d", "cell": {"a": 11.484, "c": 5.62}, "sites": [["Cu", "4a", 0, 0, 0], ["Cu", "8d", 0.4185, 0.25, 0.125], ["B", "8d", 0.9989, 0.25, 0.125], ["B", "16e", 0.1484, 0.6838, 0.4492], ["O", "8d", 0.2528, 0.25, 0.125], ["O", "8d", 0.5827, 0.25, 0.125], ["O", "16e", 0.0708, 0.659, 0.2481], ["O", "16e", 0.0745, 0.189, 0.2956]]}}, "values": {"volume_Å3_per_atom": 9.36, "density_g_per_cm3": 3.78, "formation_energy_eV_per_atom": -1.73, "band_gap_eV": 0.84, "least_direct_gap_eV": 0.84, "magnetic_order": "antiferromagnetic", "net_spin_moment_μB_per_formula_unit": 0.0, "largest_atomic_spin_moment_μB": 0.64}, "measured": ["Measured at an unlisted temperature: a = 11.484 Å and c = 5.620 Å (Martinez-Ripoll et al., Acta Crystallographica B, 1971; COD 9013890). The relaxed volume is 6.0% larger. In the measured cell, the relaxed fractional coordinates put every atom within 0.03 Å of its measured place."], "notes_on_the_results": {"notes": ["Relaxed CuB₂O₄: space group I-42d, 42 atoms in the primitive cell, 9.36 Å³ per atom, 3.78 g/cm³", "Neighbours: Cu1 has 4 O at 2.04 Å [CuO₄ square]. Cu2 has 4 O (1 at 1.94, 1 at 1.95 and 2 at 2.04 Å) [CuO₄ square]. B1 and B2 have 4 O at 1.47 to 1.50 Å. O1, O2, O3 and O4 have 2 B at 1.47 to 1.50 Å (114 to 124° apart) and 1 Cu at 1.94 to 2.04 Å. The shortest Cu–Cu distance is 3.76 Å.", "Formation energy: −1.730 eV per atom, from fcc Cu (space group Fm-3m), α-rhombohedral B (space group R-3m) and O₂ molecules.", "Magnetism: undecided, since the lowest states are too close to rank with confidence. One has a net moment of 0.7 μB per formula unit, and the results here are for another, which is antiferromagnetic, with no net moment. Spins are opposed in half of the Cu1–Cu2 pairs at 3.76 Å and in all of the Cu2–Cu2 pairs at 4.58 Å. The spins form alternating (110) layers, 1.4 Å apart. The moments within atomic spheres, whose radii are about 0.4 of each atom's shortest bond and so grow with it, are Cu1 ±0.60, Cu2 ±0.64, O1 ±0.05, O2 ±0.05, O3 ±0.06, O4 ±0.07 μB.", "This is the lowest state found from 16 collinear starts. On the structure relaxed from parallel spins, rougher runs with fewer k-points give the states these energies in meV per Cu, by the share of pairs that are opposed: this order (half of Cu1–Cu2 at 3.76 Å, all of Cu2–Cu2 at 4.58 Å and none at 4.88 Å), −7.7; half of Cu1–Cu2 at 3.76 Å, none of Cu2–Cu2 at 4.58 Å and none at 4.88 Å, −7.5; half of Cu1–Cu2 at 3.76 Å, half of Cu2–Cu2 at 4.58 Å and half at 4.88 Å, −7.5; parallel, 0; all of Cu1–Cu2 at 3.76 Å, none of Cu2–Cu2 at 4.58 Å and none at 4.88 Å, +1.3. With the full k-points, and relaxed only where that promised a gain, this state lies 7.7 meV per Cu below parallel spins. Relaxing this order promised next to no gain, so its structure is the one to which the parallel start relaxed. The gap depends on the order: in RPBE and on the same k-points, the other state, with a net moment of 0.7 μB per formula unit, has a gap that is 0.11 eV narrower. The list leaves out further states, from −7.3 up.", "Band gap (RPBE): 0.84 eV, direct, at the zone-boundary point k = (1, 0, 0). The conduction bands are as low at the zone-boundary point k = (0.5, 0.5, 0), to within 0.01 eV. Here k is in the reciprocal axes of the conventional cell."]}, "run_times": {"this_calculation": ["The learned potential PET-MAD, first guess at the structure, which DFT may not use (42 atoms): 10 s on 4 vCPUs (AMD EPYC).", "RPBE single point, 5 runs (42 atoms): from 21 s (45 k-points, light settings) to 41 s (45 k-points, spin-polarised, light settings) on 4 vCPUs, summing to 2.6 min.", "RPBE single point, 18 runs (spin-polarised): from 6 s (42 atoms, 45 k-points, light settings) to 97 s (42 atoms, 160 k-points) on 16 vCPUs, summing to 10 min.", "RPBE relaxation (42 atoms, 45 k-points, spin-polarised, 6 steps): 22 s on 16 vCPUs (AMD EPYC).", "RPBE single point with band energies, 2 runs (42 atoms, 160 k-points, spin-polarised): 79 s (bands at 52 k-points) and 97 s (bands at 110 k-points) on 16 vCPUs (AMD EPYC).", "Together these used 3.8 vCPU-hours."]}}